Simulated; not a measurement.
{"series": "Capture at the levels of Al_Hf–La_Hf in Hf₀.₅Zr₀.₅O₂ in hafnia's polar orthorhombic form, with Hf and Zr in alternate (001) planes", "what_changes": "the charge", "about": "These values are gathered from the members' own records, and the series may have further members that aren't given here. A pair of members is compared in the methods that have both. The methods disagree on it if two put it in opposite orders, each by more than any stated margin, and it's otherwise too close to tell if one is within that margin. Signs are counted likewise. A percentage is null where the mean size is within the margin. Agreement between methods doesn't show that they're right.", "quantities": [{"quantity": "the level above the valence band, in eV", "methods_and_checks": ["DFT, in supercells of 120 to 224 sites, with the screened hybrid HSE06, r²SCAN with 1/ε∞ of exact exchange (DD-r²SCAN), the middle-range hybrid HISS and plain r²SCAN. Each has its own band edges and its own curves, along the line between the two charges' minima. A small v is a vacancy. HSE06's levels passed their lab check, missing 55 measured ones, mostly in Si, Ge and GaN, by 0.13 eV on average (10% of the gap), while HISS's and r²SCAN's failed it. HSE06's differences within a host missed by 0.14 eV, nearly their own mean size, its only three in oxides were about 0.4 eV too shallow, and no gate oxide or silicon nitride was checked."], "members": [{"member": "(+1/0)", "note": "Its own record has further notes. It's outside the gap in r²SCAN. The search for starts, in HSE06 or r²SCAN, met a state well under its own lowest Al_Hf–La_Hf(+1), at this charge or another, in which the host had rearranged further or another defect had formed. That state wasn't taken as a start.", "HSE06": 0.54, "DD-r²SCAN": 0.95, "HISS": 1.05, "r²SCAN": -0.08}, {"member": "(0/-1)", "note": "-1 is never the stable charge. Its own record has further notes.", "HSE06": 1.93, "DD-r²SCAN": 2.14, "HISS": 2.56, "r²SCAN": 0.92}, {"member": "(-1/-2)", "note": "-1 is never the stable charge. Its own record has further notes.", "HSE06": 1.28, "DD-r²SCAN": 1.64, "HISS": 1.73, "r²SCAN": 0.63}], "agreement": {"margin": 0.03, "all methods": {"on_each_pair's_order": {"agree": 3, "disagree": 0}}, "DD-r²SCAN against HSE06": {"on_each_member's_sign": {"agree": 3, "disagree": 0}, "on_each_pair's_order": {"agree": 3, "disagree": 0}, "mean_difference": 0.327, "mean_absolute_difference_as_percent_of_the_mean_size": 26.1, "mean_absolute_difference_in_changes_between_members_as_percent_of_their_mean_size": 14.4}, "HISS against HSE06": {"on_each_member's_sign": {"agree": 3, "disagree": 0}, "on_each_pair's_order": {"agree": 3, "disagree": 0}, "mean_difference": 0.53, "mean_absolute_difference_as_percent_of_the_mean_size": 42.4, "mean_absolute_difference_in_changes_between_members_as_percent_of_their_mean_size": 12.9}, "r²SCAN against HSE06": {"on_each_pair's_order": {"agree": 3, "disagree": 0}, "mean_difference": -0.76, "mean_absolute_difference_as_percent_of_the_mean_size": 60.8, "mean_absolute_difference_in_changes_between_members_as_percent_of_their_mean_size": 28.1}}}, {"quantity": "the mean of the two charges' relaxation energies, in eV", "methods_and_checks": ["DFT, in supercells of 120 to 224 sites, with the screened hybrid HSE06, r²SCAN with 1/ε∞ of exact exchange (DD-r²SCAN), the middle-range hybrid HISS and plain r²SCAN. Each has its own band edges and its own curves, along the line between the two charges' minima. A small v is a vacancy. These missed their lab check: 20 in HSE06, mostly in GaN, were too large by 0.17 eV on average (53% of their mean), as an offset and not a factor, though changes within a host were good to 28%."], "members": [{"member": "(+1/0)", "note": "Its own record has further notes. HSE06's, DD-r²SCAN's and r²SCAN's rest on an extended curve.", "HSE06": 1.18, "DD-r²SCAN": 1.24, "HISS": 1.37}, {"member": "(0/-1)", "note": "-1 is never the stable charge. Its own record has further notes. HSE06's, DD-r²SCAN's, HISS's and r²SCAN's rest on an extended curve. In r²SCAN the relaxation energy of Al_Hf–La_Hf(0) is from a calculated point that the curves leave out, where the carrier has partly spread.", "HSE06": 3.33, "DD-r²SCAN": 3.37, "HISS": 3.84}, {"member": "(-1/-2)", "note": "-1 is never the stable charge. Its own record has further notes. r²SCAN's rests on an extended curve.", "HSE06": 1.44, "DD-r²SCAN": 1.5, "HISS": 1.66, "r²SCAN": 1.12}]}, {"quantity": "the classical barrier to capturing an electron, in eV, where the level is in the gap and the curves give one under 2.5", "methods_and_checks": ["DFT, in supercells of 120 to 224 sites, with the screened hybrid HSE06, r²SCAN with 1/ε∞ of exact exchange (DD-r²SCAN), the middle-range hybrid HISS and plain r²SCAN. Each has its own band edges and its own curves, along the line between the two charges' minima. A small v is a vacancy. These missed their lab check: half of 16 in HSE06 were 0.12 to 2.3 eV where the measured activation energy is under 0.09, so a high one doesn't show that the real capture is slow."], "members": [{"member": "(+1/0)", "note": "Its own record has further notes. HSE06's is over 2.5."}, {"member": "(0/-1)", "note": "-1 is never the stable charge. Its own record has further notes. HSE06's, DD-r²SCAN's and HISS's rest on an extended curve.", "HSE06": 0.01, "DD-r²SCAN": 0.0, "HISS": 0.02}, {"member": "(-1/-2)", "note": "-1 is never the stable charge. Its own record has further notes."}]}, {"quantity": "the classical barrier to capturing a hole, in eV, where the level is in the gap and the curves give one under 2.5", "methods_and_checks": ["DFT, in supercells of 120 to 224 sites, with the screened hybrid HSE06, r²SCAN with 1/ε∞ of exact exchange (DD-r²SCAN), the middle-range hybrid HISS and plain r²SCAN. Each has its own band edges and its own curves, along the line between the two charges' minima. A small v is a vacancy. These missed their lab check: half of 16 in HSE06 were 0.12 to 2.3 eV where the measured activation energy is under 0.09, so a high one doesn't show that the real capture is slow."], "members": [{"member": "(+1/0)", "note": "Its own record has further notes. HSE06's and DD-r²SCAN's rest on an extended curve.", "HSE06": 0.08, "DD-r²SCAN": 0.01, "HISS": 0.02}, {"member": "(0/-1)", "note": "-1 is never the stable charge. Its own record has further notes.", "DD-r²SCAN": 0.06, "HISS": 0.07}, {"member": "(-1/-2)", "note": "-1 is never the stable charge. Its own record has further notes. HSE06's, DD-r²SCAN's, HISS's and r²SCAN's rest on an extended curve.", "HSE06": 0.0, "DD-r²SCAN": 0.05, "HISS": 0.02, "r²SCAN": 0.02}]}]}